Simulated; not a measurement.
{"formula": "Hf2TiIn3", "space_group": "Cmmm", "property": "magnetic ground state among collinear orders", "method": {"name": "r²SCAN", "program": "dft", "known_error": "On metals with no moment on V to Ni or in an f shell in our tests, it told rightly whether a magnet has a net moment or is an antiferromagnet in 4 of 7, gave moments to 7 of 18 that have no magnetic order, and made weak magnets' moments several times too large. Its competing phases and elements may have used any of our builds. Put on one zero, their energies agreed within 0.13 meV per atom in nine of ten, but about one magnetic run in fifty ended in another state."}, "notes": ["The moments are spins alone, and a site's is that within a sphere whose radius is about 0.4 of its atom's shortest bond.", "The values with spin–orbit coupling rest on a further run, with no atom moved and the spins started along c. All the others leave it out.", "r²SCAN can give a metal moments that are too large, or that the real one lacks, and can choose the wrong order."], "caution": "Some of these results are doubtful; see the notes after them.", "structure": {"cell": {"a": 4.329, "b": 12.967, "c": 4.419}, "sites": [["Hf", "4i", 0, 0.3356, 0], ["Ti", "2a", 0, 0, 0], ["In", "2c", 0.5, 0, 0.5], ["In", "4j", 0, 0.1644, 0.5]], "relaxed_in": "r²SCAN", "starting_structure": "a calculated one from the Alexandria database"}, "values": {"magnetic_order": "antiferromagnetic", "kind_of_order_is_decided_in_this_method": true, "net_moment_μB_per_formula_unit": 0.0, "site_moments_μB": {"Hf": [0.09, -0.09], "Ti": [0.98, -0.98]}, "with_spin_orbit": {"sizes_of_spin_moments_μB": {"Ti": 0.99}}, "without_it_on_the_same_k_points": {"sizes_of_spin_moments_μB": {"Ti": 0.99}}, "list_of_orders": [{"order": "the ground state's order (spins opposed in none of the Ti–Ti pairs at 4.32 Å, all at 4.41 Å and none at 6.83 Å)", "energy_meV_per_magnetic_atom": -45}, {"order": "spins opposed in all of the Ti–Ti pairs at 4.32 Å, all at 4.41 Å and half at 6.83 Å (0.8 μB on Ti)", "energy_meV_per_magnetic_atom": -22}, {"order": "spins opposed in none of the Ti–Ti pairs at 4.32 Å, all at 4.41 Å and all at 6.83 Å (0.6 μB on Ti)", "energy_meV_per_magnetic_atom": -8.9}, {"order": "parallel spins (0.3 μB on Ti)", "energy_meV_per_magnetic_atom": 0}]}, "ground_state": {"method": "r²SCAN", "program": "dft", "energy_above_hull_meV_per_atom": 0}, "notes_on_the_results": {"notes": ["By their coarse meshes of k-points, the list's energies can be several meV off.", "Spins are parallel out to 4.33 Å, and opposed in all of the Ti–Ti pairs at 4.42 Å and in all at 6.19 Å. The spins form alternating (001) layers, 4.4 Å apart.", "This is the lowest state found from eight collinear starts. The list's distances and energies, per Ti, are from rougher runs with fewer k-points, on the structure relaxed from parallel spins. With the two compared states relaxed and with the full k-points, this state lies 48 meV per Ti below parallel spins. The list leaves out further states, from +0.3 up."]}}